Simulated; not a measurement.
{"film": "amorphous In–Ga–Zn oxide (In:Ga:Zn = 2:1:1)", "defect": "an oxygen vacancy", "method": "Plane-wave PAW DFT in VASP 6.6.1, with the potentials In_d, Ga_d_GW, Zn, O and H, at 450 eV, in a periodic amorphous cell of about 72 metal atoms, made self-consistent at the one k-point (¼, ¼, ¼). Each run begins with a rough one in PBEsol, which in a charged cell gives a BRMIX warning, as it starts from neutral atoms. Every run is a single point at a structure that r²SCAN relaxed in our DFT code, in a cell that a learned potential had quenched. A defect's structure is a minimum from a search about one site. It needn't be the lowest there, nor its charge the stable one. The cell has one defect for about 100 O, and a uniform background cancels any charge. Its O are matched to the perfect film's by the least movement, which also names any vacant site, and a distance from the defect is from the nearest of that site and its H. r²SCAN and LAK are meta-GGAs, and HSE06 is a screened hybrid. A shift is a core electron's binding energy, as XPS sees it, less its element's mean in the perfect cell. An initial-state shift has no hole, and is that of the depth of r²SCAN's 1s level, for the metals too. A shift with the hole comes from the cost in total energy of taking an electron from one atom's O 1s, In 3d, Ga 2p or Zn 2p shell and out of the cell, while the valence electrons relax, without spin, and the atoms and the other core electrons are held. That cost less the 1s level's depth is set against its mean over eight O, or two atoms of that metal, drawn at random from the perfect cell, and the difference is added to the initial-state shift. A defect's cell is aligned with the perfect one on the levels of the half of the atoms that lie furthest from the defect. The atoms described are any hydroxyl's O, the nearest metal to any H on metal and, where electrons are trapped, the nearby metal or pair of metals whose spheres gain most s electrons in r²SCAN. Beside an H, those must also match the metals that hold the electrons in our DFT code. If that leaves no O or no metal, the most changed one is added, which is that within 4 Å whose 1s level the defect moves most, up or down. In, Ga and Zn count as bonded to O within 2.65, 2.35 and 2.5 Å, and to H within 2.45, 2.2 and 2.25, and H to O within 1.3.", "film's_making": "The film is modelled by 8 cubic, periodic and stoichiometric cells of 171 atoms, with no surface and no hydrogen of their own. A learned potential cooled each from a melt, at 10 K/ps from 1,900 to 700 K, at no pressure. r²SCAN relaxed the cells to zero pressure, though a cube keeps a shear stress of about 1 GPa, and aged them: it put a vacancy (neutral, and +2) or a proton at each O, or a hydride beside each metal atom, relaxed, undid that and relaxed again, and kept any form that was over 0.04 eV lower with no O–O or metal–metal bond. A wider search can still find lower ones. A sputtered or ALD film isn't made so, and its structure may differ.", "known_errors": "An initial-state shift can have the wrong sign beside a defect: in our first 450 or so defects, r²SCAN's hole added 0.4 to 1.0 eV at a hydroxyl, and took 0.3 to 1.0 eV from a metal with trapped electrons, 0.2 ± 0.1 from a hydride's metal and 0.1 ± 0.2 from an O beside a vacancy. Beside a charged defect that was alone, with no free carriers, the shifts would be roughly 0.2 eV higher for each positive charge and lower for each negative one, which can be 100% of them, and that isn't added. The few drawn atoms leave the zero of the shifts with a hole unsure by about 0.04 eV, or 8% of a shift of 0.5 eV. In five defects' cells, a cutoff of 600 eV or four k-points moved r²SCAN's shifts by at most 0.01 eV, or 2% of their mean size. Between gases, such shifts were within about 5% of those of PySCF with all electrons, though each metal had only two or three gases. No larger cell was tried, and no second code has repeated a film.", "lab_check": "Against hydroxyls' measured O 1s shifts in eight crystalline hydroxides and oxyhydroxides, r²SCAN's were 14% (0.16 eV) off on average, mostly too small, which passes our bar of 25%. LAK's and HSE06's were 12% off. In amorphous InGaZnO₄, ZnGa₂O₄ and ZnAl₂O₄, seven separations of O 1s from a metal's line, less the same in that metal's own oxide, were 92% (0.23 eV) off in r²SCAN, which misses that bar, though the sources themselves scatter by 0.1 to 0.3 eV. The shifts of metal–metal bonds in GaSe and InSe had the right sign and were 33% too small, but are too few for a test. No shift at a vacancy or a hydride was checked.", "series": "XPS shifts: oxygen vacancies in amorphous In–Ga–Zn oxide (In:Ga:Zn = 2:1:1)", "cell": {"name": "cell 4, site 79", "atoms_with_no_defect": "In36 Ga18 Zn18 O99", "side_Å": 13.0, "film's_density_g/cm³": 6.1}, "charge": "0", "metals_about_the_vacant_site_in_the_perfect_film": "In2Ga", "atoms_within_4_Å_of_the_defect_or_described_below,_by_their_numbers_in_this_cell,_xyz_in_Å": "the vacant site: 0.00 0.00 0.00; Ga 42: 0.68 -0.66 -1.32; In 12: -0.28 -1.41 1.22; O 142: -0.12 0.77 -2.16; In 29: -0.99 2.10 1.11; Zn 61: 2.57 0.44 0.86; O 99: 2.54 -0.25 -1.02; O 146: 1.13 1.97 1.56; O 90: -0.53 0.29 2.84; O 95: -2.32 -1.78 0.26; Zn 56: -2.73 -0.03 -1.09; O 127: -2.68 1.33 0.35; O 156: 1.95 -1.40 1.85; O 98: 0.98 -2.13 -2.43; Ga 52: 0.88 1.43 3.30; In 26: -1.07 2.85 -2.13; O 81: -2.23 -1.44 -2.62; O 155: -0.58 3.68 -0.25; Zn 54: -2.27 -2.90 -1.25; O 129: -2.67 1.53 -2.46; O 114: 3.25 2.25 -0.05", "about_this_form": ["In r²SCAN this form's highest filled level lies 0.3 to 0.7 eV under the conduction edge. "], "atoms": [{"line": "O 1s of atom 127", "is": "the most changed O within 4 Å", "neighbours_(and_how_many_O_each_metal_has)": "Zn at 1.98 Å (5 O), In at 2.02 Å (5 O), In at 2.15 Å (6 O)", "from_the_defect_Å": 3.02, "in_the_perfect_film": "Zn at 1.94 Å (4 O), In at 2.05 Å (6 O), In at 2.11 Å (6 O)", "moved_from_there_Å": 0.09, "initial-state_shift_in_r²SCAN_eV": -0.3, "of_which_the_change_from_the_perfect_film_eV": 0.3, "shift_with_the_hole_eV": {"r²SCAN": -0.41, "LAK": -0.41, "HSE06": -0.43}}, {"line": "In 3d of atom 12", "is": "a metal with a share of the trapped electrons", "neighbours": "O at 2.13, 2.28, 2.32 and 2.37 Å; nearest metal Ga at 2.81 Å", "from_the_defect_Å": 1.89, "in_the_perfect_film": "O at 2.08, 2.10, 2.19, 2.22 and 2.24 Å; nearest metal Zn at 3.31 Å", "moved_from_there_Å": 0.26, "s_electrons_gained_in_r²SCAN": 0.13, "initial-state_shift_in_r²SCAN_eV": 0.5, "of_which_the_change_from_the_perfect_film_eV": 0.22, "shift_with_the_hole_eV": {"r²SCAN": -0.03, "LAK": -0.02, "HSE06": -0.07}}, {"line": "Ga 2p of atom 42", "is": "a metal with a share of the trapped electrons", "neighbours": "O at 1.84, 1.87 and 1.93 Å; nearest metal In at 2.81 Å", "from_the_defect_Å": 1.62, "in_the_perfect_film": "O at 1.82, 1.84, 1.87 and 1.90 Å; nearest metal Zn at 3.09 Å", "moved_from_there_Å": 0.47, "s_electrons_gained_in_r²SCAN": 0.07, "initial-state_shift_in_r²SCAN_eV": 0.1, "of_which_the_change_from_the_perfect_film_eV": 0.12, "shift_with_the_hole_eV": {"r²SCAN": -0.49, "LAK": -0.58, "HSE06": -0.5}}], "other_atoms_within_4_Å": {"columns": "the atom (and its neighbours), its distance from the defect in Å, its initial-state shift in r²SCAN, and the change in that from the perfect film, in eV", "rows": ["O 142 (In2Ga, was In3Ga) 2.30 -0.39 -0.10", "In 29 (5 O, was 6 O) 2.58 0.46 0.34", "Zn 61 (5 O) 2.74 0.31 0.14", "O 99 (InGa2Zn) 2.75 0.64 -0.04", "O 146 (InGaZn2) 2.76 0.83 0.27", "O 90 (In2GaZn) 2.90 0.68 0.14", "O 95 (In2Zn2, was In2Zn) 2.94 -0.11 0.05", "Zn 56 (5 O, was 4 O) 2.94 -0.36 -0.03", "O 156 (In2Zn2) 3.03 0.17 -0.05", "O 98 (InGaZn2) 3.38 -0.11 -0.07", "Ga 52 (4 O) 3.71 0.38 0.15", "In 26 (5 O) 3.72 0.12 0.01", "O 81 (InZn4) 3.73 -0.21 -0.09", "O 155 (In2Ga) 3.73 0.21 0.05", "Zn 54 (4 O) 3.89 0.02 0.03", "O 129 (In2GaZn) 3.94 -0.25 -0.11", "O 114 (In2Zn2) 3.95 -0.34 0.10"]}, "initial-state_shifts_in_r²SCAN_of_the_cell's_98_O": {"mean_change_from_the_perfect_film_of_the_12_within_4_Å_eV": 0.04, "greatest_eV": {"here": 0.83, "at_the_same_sites_in_the_perfect_film": 0.82}, "number_over_+0.8_eV": {"here": 1, "at_the_same_sites_in_the_perfect_film": 1}}, "mean_seconds_for_one_hole_on_16_vCPUs,_with_the_last_two_starting_from_r²SCAN's_orbitals": {"the start in PBEsol": 312, "r²SCAN": 444, "LAK": 548, "HSE06": 2868}, "run_times": ["r²SCAN ground state, with core levels and field gradients, in VASP, 2 runs (170 to 171 atoms): 695 to 772 s each on 16 vCPUs (AMD EPYC).", "single points with a core hole in r²SCAN, then LAK, then HSE06, in VASP, 3 runs (170 atoms): 3,257 to 4,806 s each on 16 vCPUs (AMD EPYC).", "LAK ground state, with core levels and field gradients, in VASP (170 atoms): 1,186 s on 16 vCPUs (AMD EPYC).", "HSE06 ground state, with core levels and field gradients, in VASP (170 atoms): 2,522 s on 16 vCPUs (Intel Xeon)."]}